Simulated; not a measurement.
{"formula": "SrIrZn3", "space_group": "C2/m", "property": "Mössbauer parameters", "of": {"nucleus": "193Ir"}, "method": {"name": "r²SCAN", "program": "dft", "known_error": "These runs use's own PAW data, which differ from the ground state's."}, "notes": ["Spin–orbit coupling is left out, which can move the gradients at and beside Ir. In our tests it moved some heavy elements' by next to nothing, and Bi's in Bi₂Se₃ by over half.", "The line was fitted to shifts from −2.26 to +0.26 mm/s, so one outside that range may be further off."], "values": {"sites": {"Ir": {"isomer_shift_mm_per_s": 0.36, "quadrupole_splitting_mm_per_s": -1.01, "Vzz_1e21_V_per_m2": -6.27, "asymmetry": 0.55, "Vzz_axis": "at 62° to its shortest bond (to Zn)"}}}, "structure": {"cell": {"a": 15.506, "b": 4.295, "c": 5.962, "beta": 98.32}, "sites": [["Sr", "4i", 0.3492, 0, 0.1349], ["Ir", "4i", 0.1368, 0, 0.285], ["Zn", "2a", 0, 0, 0], ["Zn", "2c", 0, 0, 0.5], ["Zn", "4i", 0.2718, 0, 0.6056], ["Zn", "4i", 0.4424, 0, 0.6647]], "relaxed_in": "r²SCAN", "starting_structure": "a calculated one from the Alexandria database"}, "ground_state": {"method": "r²SCAN", "program": "dft", "energy_above_hull_meV_per_atom": 25, "magnetic_order": "none"}, "notes_on_the_results": {"notes": ["The parameters are for atoms at rest. Velocities are for the γ ray of 73 keV. The splitting has the sign of eQVzz, for the ground level's tabulated quadrupole moment Q of +751 mb (Stone, IAEA, INDC(NDS)-0833, 2021).", "By Löwdin's projections in the DFT code, Ir's d orbitals hold 8.52 electrons, and dxy + dx²−y² − (dxz + dyz)/2 − dz² is +0.07, with z along the axis of Vzz. These counts move charge from anions to cations, so they compare only between sites with like neighbours, and to about 0.03 electron. A positive imbalance makes Vzz more positive, but uneven p orbitals, which aren't counted, often outweigh it.", "The isomer shift is against Ir metal, from the density at the nucleus by a straight line that is fitted to the measured shifts of 7 sites. So few sites make the known error itself unsure, and five of them are complex ions, which we calculated in salts of our own choice.", "The remaining notes are on the crystal's structure and ground state.", "The crystal lies 25 meV per atom above another structure of this formula, one from OQMD in space group P4/nmm."]}, "run_times": {"this_property": ["r²SCAN single point with electric field gradients (10 atoms, 2,112 k-points): 46 s on 16 vCPUs (Intel Xeon).", "r²SCAN single point with electric field gradients on a coarser k-mesh as a check (10 atoms, 1,120 k-points): 2.4 min on 4 vCPUs (Intel Xeon).", "r²SCAN single point (10 atoms, 540 k-points): 25 s on 16 vCPUs (Intel Xeon).", "Together these used 28 vCPU-minutes."]}}